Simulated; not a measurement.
{"material": "Ag(001) on Sr-ended SrZrO₃(010) (orthorhombic perovskite structure)", "family": "metal films on oxides and halides", "design": {"metal": "Ag(001)", "substrate": "SrZrO3(010):Sr"}, "interface": "Ag(001) on Sr-ended SrZrO₃(010) (orthorhombic perovskite structure)", "metal_structure": "fcc", "model": "A clean film on a clean face, at 0 K. It is strained to a common cell with at least six of its atoms to a layer, and never to a smaller one or a multiple of that, even where the two lattices match, so it usually meets the face at many different sites. The work of adhesion is the work to part them, or twice the metal's surface energy if that is less. The contact angle follows from it by the Young–Dupré equation.", "method": "r²SCAN+rVV10 with PAW at 450 eV, in the DFT code. The learned potential PET-MAD searched for the face's reconstruction and the film's placing, and DFT relaxed the lowest that it found, with the ceramic's lower half held and the film's outer layers rigid. There is no dipole correction. Each material's crystal and surface energy, and an insulator's band edges, were calculated once beforehand, and aren't among this design's timed runs.", "check_against_measurements": {"summary": "The work of adhesion was compared with published wetting, mostly read at second hand (Harding 1970, Ogino 1973, Li 1992, Gladkikh 2015, and others). Nearly all is of liquid drops, whose works were divided by 0.78, the median ratio of the liquids' measured tensions to the calculated surface energies. On 46 pairs, changes were 0.73 J/m² off, against 0.84 for predicting none, but changes of substrate alone were no better than predicting none, and Fe, Co and Ni on silica came out about 1 J/m² too low. So the least change is supported only for a change of metal. A single contact angle, fitted to all pairs, does better, at 0.60. Pairs that reacted in the laboratory were left out, though some are allowed here, such as Ti on MgO. The angle was not scored, and the height and the barrier are unchecked. Three pairs that were found later, on Y₂O₃ and BaTiO₃, were missed by 0.4 to 0.6 J/m², and leave those figures nearly as they are. Only 16 of the listed crystals were compared, so the rest are unchecked, as are films of Sb, Bi and compounds.", "properties": {"work of adhesion": {"bar": "missed, with an error in a change of 0.73 J/m² where at most 0.45 was allowed, and 73% of signs right where 80% were needed", "least_change_taken_as_resolved": "0.8 J/m²"}}, "failed": {"a work of adhesion's change between two substrates": "an error in a change of 0.68 J/m², against a bar of 0.45 and 0.60 for predicting no change"}}, "known_limit": "The work to part is the strained film's, while the metal's surface energy is the unstrained one. The contact angle, the cap on the work of adhesion and any interface energy therefore mix the two, and may be biased where the strain changes the film's area by over 5%, as it does in this cell. The size of that bias wasn't calculated.", "warnings": ["This face's ending names its highest atoms, or an ionic crystal's highest cation, which needn't make up its whole outer plane."], "caution": "Some of these results are doubtful; see the notes after them.", "work_of_adhesion_J_per_m2": 0.84, "work_to_part_J_per_m2": 0.84, "work_to_part_before_sides_relax_J_per_m2": 0.98, "work_to_part_by_PET_MAD_J_per_m2": 0.61, "given_back_as_sides_relax_J_per_m2": {"film": 0.1, "ceramic": 0.04}, "contact_angle_degrees": 110, "metal_surface_energy_J_per_m2": 1.29, "ceramic_surface_energy_mean_of_both_faces_J_per_m2": 1.45, "first_layer_above_highest_ceramic_atom_angstrom": 2.64, "first_layer_to_nearest_ceramic_atom": {"Ag–Sr": {"least_angstrom": 3.18, "mean_angstrom": 3.32, "film_atoms": 9, "film_atoms_near_the_least": 9, "near_means_within_angstrom": 0.35}, "Ag–O": {"least_angstrom": 2.33, "mean_angstrom": 3.13, "film_atoms": 9, "film_atoms_near_the_least": 3, "near_means_within_angstrom": 0.35}, "Ag–Zr": {"least_angstrom": 4.37, "mean_angstrom": 4.94, "film_atoms": 9, "film_atoms_near_the_least": 4, "near_means_within_angstrom": 0.35}}, "in_the_top_angstrom_of_a_cell_of_the_bare_face": "2 O and 2 Sr", "area_angstrom2": 67.3, "film_principal_strains": [-0.0472, -0.0551], "angle_as_laid_between_film_shortest_in_plane_bond_and_face_shortest_repeat_degrees": 44.8, "k_mesh": [3, 3, 1], "electron_barrier_with_HSE06_edges_eV": 2.45, "ceramic_HSE06_gap_on_its_mesh_eV": 5.34, "barrier_range_over_the_middle_atoms_eV": 0.56, "barrier_definition": "The bulk's HSE06 conduction edge, lined up on the electrostatic potential at the slab's middle atoms, less the slab's r²SCAN+rVV10 Fermi level. The range is the span of those atoms' line-ups. That span is between single sites of a thin, relaxed slab, and isn't the mean's error. In 173 test designs the innermost atoms alone moved the mean by at most about 0.25 eV.", "bulk_HSE06_and_r2SCAN_edges_seconds_on_16_CPUs": 61, "crystals": ["SrZrO₃ is indexed in Pnma, with a = 5.824 Å, b = 8.187 Å, c = 5.776 Å, as DFT relaxed it. It started from the Crystallography Open Database's entry 1528398, which PET-MAD relaxed first."], "structure_relaxed_by_PET_MAD": {"cell_angstrom": [[5.776, 5.824, 0.0], [-5.776, 5.824, 0.0], [0.0, 0.0, 26.784]], "elements": ["Sr", "Sr", "Sr", "Sr", "O", "O", "O", "O", "O", "O", "O", "O", "Zr", "Zr", "Zr", "Zr", "O", "O", "O", "O", "Sr", "Sr", "Sr", "Sr", "O", "O", "O", "O", "O", "O", "O", "O", "Zr", "Zr", "Zr", "Zr", "O", "O", "O", "O", "Ag", "Ag", "Ag", "Ag", "Ag", "Ag", "Ag", "Ag", "Ag", "Ag", "Ag", "Ag", "Ag", "Ag", "Ag", "Ag", "Ag", "Ag", "Ag", "Ag", "Ag", "Ag", "Ag", "Ag", "Ag", "Ag", "Ag", "Ag", "Ag", "Ag", "Ag", "Ag", "Ag", "Ag", "Ag", "Ag"], "positions_angstrom": [[-2.813, 5.612, 11.81], [2.942, 5.623, 11.723], [-0.065, 8.596, 11.676], [-0.091, 2.68, 11.81], [-2.543, 3.05, 11.856], [-2.508, 8.874, 11.87], [5.415, 5.864, 11.875], [-0.381, 6.062, 11.865], [1.703, 7.027, 10.077], [-4.079, 7.022, 10.142], [1.201, 9.946, 10.058], [1.179, 4.116, 10.154], [2.889, 8.729, 9.86], [-2.912, 8.718, 9.864], [0.014, 11.635, 9.853], [-0.002, 5.822, 9.87], [-1.685, 4.623, 9.56], [4.083, 4.61, 9.555], [-1.18, 1.703, 9.579], [-1.211, 7.536, 9.524], [2.927, 6.005, 7.75], [-2.849, 6.005, 7.75], [-0.039, 3.093, 7.75], [-0.039, 8.917, 7.75], [2.453, 8.626, 7.75], [2.453, 2.802, 7.75], [-5.341, 5.714, 7.75], [0.435, 5.714, 7.75], [-1.344, 1.547, 6.087], [-1.344, 7.371, 6.087], [-1.545, 4.459, 6.086], [4.231, 4.459, 6.086], [-5.714, 5.855, 5.811], [0.062, 5.855, 5.811], [2.826, 8.767, 5.811], [2.826, 2.943, 5.811], [1.296, 10.045, 5.501], [1.296, 4.221, 5.501], [1.592, 7.133, 5.5], [-4.184, 7.133, 5.5], [2.63, 11.794, 15.033], [4.554, 9.834, 14.975], [0.708, 13.744, 15.012], [1.821, 8.992, 14.44], [3.66, 6.998, 14.677], [-0.082, 11.03, 14.211], [5.445, 12.547, 14.355], [7.397, 10.689, 14.688], [3.441, 14.522, 14.231], [2.735, 13.875, 17.01], [4.636, 11.917, 17.045], [6.5, 9.916, 17.153], [0.566, 11.672, 17.004], [2.537, 9.785, 17.088], [4.491, 7.867, 17.142], [-0.306, 8.897, 16.311], [1.621, 6.979, 16.696], [3.594, 5.0, 16.709], [2.608, 11.809, 19.247], [4.534, 9.867, 19.247], [0.683, 13.75, 19.247], [0.683, 9.867, 19.247], [2.608, 7.926, 19.247], [-1.242, 11.809, 19.247], [4.534, 13.75, 19.247], [6.459, 11.809, 19.247], [2.608, 15.692, 19.247], [2.608, 13.75, 21.284], [4.534, 11.809, 21.284], [6.459, 9.867, 21.284], [0.683, 11.809, 21.284], [2.608, 9.867, 21.284], [4.534, 7.926, 21.284], [-1.242, 9.867, 21.284], [0.683, 7.926, 21.284], [2.608, 5.984, 21.284]]}, "structure_relaxed_by_DFT": {"cell_angstrom": [[5.776, 5.824, 0.0], [-5.776, 5.824, 0.0], [0.0, 0.0, 26.784]], "elements": ["Sr", "Sr", "Sr", "Sr", "O", "O", "O", "O", "O", "O", "O", "O", "Zr", "Zr", "Zr", "Zr", "O", "O", "O", "O", "Sr", "Sr", "Sr", "Sr", "O", "O", "O", "O", "O", "O", "O", "O", "Zr", "Zr", "Zr", "Zr", "O", "O", "O", "O", "Ag", "Ag", "Ag", "Ag", "Ag", "Ag", "Ag", "Ag", "Ag", "Ag", "Ag", "Ag", "Ag", "Ag", "Ag", "Ag", "Ag", "Ag", "Ag", "Ag", "Ag", "Ag", "Ag", "Ag", "Ag", "Ag", "Ag", "Ag", "Ag", "Ag", "Ag", "Ag", "Ag", "Ag", "Ag", "Ag"], "positions_angstrom": [[-2.81, 5.605, 11.76], [2.938, 5.617, 11.682], [-0.056, 8.606, 11.636], [-0.088, 2.668, 11.773], [-2.568, 3.035, 11.86], [-2.491, 8.886, 11.862], [5.411, 5.839, 11.872], [-0.37, 6.073, 11.87], [1.693, 7.034, 10.066], [-4.1, 7.041, 10.153], [1.217, 9.958, 10.045], [1.19, 4.126, 10.156], [2.888, 8.723, 9.847], [-2.91, 8.718, 9.852], [0.015, 11.631, 9.837], [0.003, 5.822, 9.859], [-1.673, 4.61, 9.575], [4.095, 4.598, 9.551], [-1.194, 1.69, 9.587], [-1.222, 7.522, 9.532], [2.927, 6.005, 7.75], [-2.849, 6.005, 7.75], [-0.039, 3.093, 7.75], [-0.039, 8.917, 7.75], [2.453, 8.626, 7.75], [2.453, 2.802, 7.75], [-5.341, 5.714, 7.75], [0.435, 5.714, 7.75], [-1.344, 1.547, 6.087], [-1.344, 7.371, 6.087], [-1.545, 4.459, 6.086], [4.231, 4.459, 6.086], [-5.714, 5.855, 5.811], [0.062, 5.855, 5.811], [2.826, 8.767, 5.811], [2.826, 2.943, 5.811], [1.296, 10.045, 5.501], [1.296, 4.221, 5.501], [1.592, 7.133, 5.5], [-4.184, 7.133, 5.5], [2.62, 11.79, 14.898], [4.551, 9.836, 14.824], [0.705, 13.747, 14.878], [1.812, 8.992, 14.323], [3.65, 7.01, 14.526], [-0.111, 11.016, 14.163], [5.442, 12.536, 14.226], [7.391, 10.693, 14.551], [3.455, 14.533, 14.178], [2.733, 13.856, 16.847], [4.638, 11.898, 16.857], [6.498, 9.896, 16.967], [0.592, 11.692, 16.857], [2.554, 9.788, 16.902], [4.495, 7.865, 16.946], [-0.269, 8.87, 16.273], [1.644, 6.944, 16.517], [3.626, 4.98, 16.501], [2.615, 11.803, 19.02], [4.54, 9.862, 19.02], [0.69, 13.744, 19.02], [0.69, 9.862, 19.02], [2.615, 7.92, 19.02], [-1.236, 11.803, 19.02], [4.54, 13.744, 19.02], [6.466, 11.803, 19.02], [2.615, 15.686, 19.02], [2.615, 13.744, 21.058], [4.54, 11.803, 21.058], [6.466, 9.862, 21.058], [0.69, 11.803, 21.058], [2.615, 9.862, 21.058], [4.54, 7.92, 21.058], [-1.236, 9.862, 21.058], [0.69, 7.92, 21.058], [2.615, 5.979, 21.058]]}, "notes_on_the_results": {"warnings": ["The first layer's atoms have moved sideways against one another by 0.7 Å in rms, so that layer has turned or rearranged under the rest of the film, and the results are for that structure. In PET-MAD this placing takes 0.61 J/m² to part, against a median of 0.55 for all 16."]}, "run_times": ["search of a film's placings with PET-MAD (76 atoms): 72 s on 16 vCPUs (AMD EPYC).", "r²SCAN+rVV10 relaxation of a slab, 5 runs (36 to 76 atoms): 21 to 213 s each on 16 vCPUs (AMD EPYC).", "r²SCAN+rVV10 levels of a slab (76 atoms): 64 s on 16 vCPUs (AMD EPYC)."]}